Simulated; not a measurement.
{"formula": "K2Li4UO6", "space_group": "P-3m1", "property": "effective masses", "method": {"name": "r²SCAN without spin–orbit coupling or phonons, as the bare bands' conductivity masses, averaged over each edge's carriers at 300 K", "program": "The DFT code and BoltzTraP2 26.3.1"}, "notes": ["A carrier's mass is the harmonic mean over directions.", "The distance to the next band is the least at one k-point, among the states within 0.1 eV of the edge.", "Values are capped at 50 mₑ. A heavier mass is only rough, and the interpolation's noise can make it far too light.", "In reality an actinide's 5f bands are much changed by spin–orbit coupling and by correlation, which are left out, so the figures for any edge that is made of them are only a rough guide.", "The remaining notes are on the crystal's structure and ground state.", "Where empty 5f levels set the gap, that in r²SCAN can be far narrower than a hybrid functional's, and we haven't tested it against measurement.", "With spin–orbit coupling a gap in r²SCAN is usually too narrow, so it needn't be nearer the real one than the gap without."], "caution": "Some of these results are doubtful; see the notes after them.", "structure": {"cell": {"a": 6.038, "c": 5.587}, "sites": [["K", "2d", "1/3", "2/3", 0.0387], ["Li", "1a", 0, 0, 0], ["Li", "3f", 0.5, 0, 0.5], ["U", "1b", 0, 0, 0.5], ["O", "6i", 0.1648, 0.8352, 0.7064]], "relaxed_in": "r²SCAN", "starting_structure": "a calculated one from the Materials Project"}, "values": {"electron_mass_mₑ": 14, "electron_masses_by_direction_mₑ": {"in the ab plane": 9.2, "along c": "over 50"}, "electron_density_of_states_mass_mₑ": 13, "effective_density_of_conduction_states_at_300_K_per_cm3": 1.2e+21, "conduction_bottom_at": "A", "distance_to_the_next_conduction_band_eV": 0.87, "hole_mass_mₑ": 5.3, "hole_masses_by_direction_mₑ": {"in the ab plane": 4.4, "along c": 8.6}, "hole_density_of_states_mass_mₑ": 16, "effective_density_of_valence_states_at_300_K_per_cm3": 1.6e+21, "valence_top_at": "M", "distance_to_the_next_valence_band_eV": 0.0}, "ground_state": {"method": "r²SCAN", "program": "dft", "energy_above_hull_meV_per_atom": 155, "magnetic_order": "none"}, "notes_on_the_results": {"notes": ["Electrons, whose edge lies at A: 9.25 mₑ in the ab plane and 850 along c, with a harmonic mean of 13.8. Their density-of-states mass, with all bands and valleys, is 13.1 mₑ. At the edge's own wavevector, the next band lies 1.08 eV higher. Among the states within 0.1 eV of the edge, that vertical distance falls to about 0.87 eV.", "With spin–orbit coupling the conduction bottom is at Γ, so the electrons' masses may differ from these."], "on_the_method": {"known_error": "We have no test on bands as narrow as its electrons' and holes', whose masses depend strongly on the functional, and whose real carriers often hop as small polarons."}}, "run_times": {"this_property": ["r²SCAN single point with band energies (13 atoms, 4×4×4 k-mesh, bands at 51 k-points): 9 s on 4 vCPUs (AMD EPYC).", "r²SCAN single point with band energies, 4 runs (13 atoms, 4×4×4 k-mesh): from 8 s to 12 s (both of those: bands at 320 k-points) on 16 vCPUs (AMD EPYC), summing to 40 s.", "BoltzTraP2, band interpolation and Boltzmann transport (13 atoms, 4 bands, 455 irreducible k-points): 7 s on 4 vCPUs (Intel Xeon).", "Together these used 12 vCPU-minutes."]}}